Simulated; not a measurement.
{"formula": "NaBeVO4", "space_group": "I-4", "property": "relaxed structure and formation energy", "method": {"name": "r²SCAN", "program": "dft", "known_error": "On oxides and halides in our tests, it missed measured formation enthalpies by 0.07 eV per atom and volumes by 1% on average. Its competing phases and elements may have used any of our builds. Put on one zero, their energies agreed within 0.13 meV per atom in nine of ten, but about one magnetic run in fifty ended in another state."}, "notes": ["A learned potential took the relaxation's first steps, and DFT finished it. No distortion of lower symmetry was looked for, except any that an order of spins or orbitals brings, so the crystal may be unstable against one.", "The hull is built from a list of measured and predicted phases of these elements, in the same method. Most of those were relaxed by a learned potential and then loosely by DFT, which in a few left the potential's cell as it was.", "In our tests the cohesive energies of 22 transition metals missed by 0.4 eV per atom on average, and a compound carries its elements' errors in proportion.", "The formation energy is relative to bcc Na, hcp Be, bcc V and O₂ molecules.", "Our list of phases has no other structure of this formula, so none was compared.", "In a chromate or an alkali metal's vanadate, the gap in r²SCAN can be too wide, as four were by 15 to 23% in our tests."], "structure": {"cell": {"a": 4.905, "c": 7.45}, "sites": [["Na", "2a", 0, 0, 0], ["Be", "2c", 0, 0.5, 0.25], ["V", "2b", 0, 0, 0.5], ["O", "8g", 0.1291, 0.2585, 0.3719]], "relaxed_in": "r²SCAN", "before_relaxation": {"source": "a calculated one from the Alexandria database", "space_group": "I-4", "cell": {"a": 4.98, "c": 7.603}, "sites": [["Na", "2a", 0, 0, 0], ["Be", "2c", 0, 0.5, 0.25], ["V", "2b", 0, 0, 0.5], ["O", "8g", 0.126, 0.261, 0.3718]]}}, "values": {"formation_energy_eV_per_atom": -2.623, "energy_above_hull_meV_per_atom": 15, "cohesive_energy_eV_per_atom": 5.61, "band_gap_eV": 4.04, "gap_is_direct": false, "least_direct_gap_eV": 4.1, "density_g_per_cm3": 2.72, "volume_Å3_per_atom": 12.8, "magnetic_order": "none", "dimensions_of_bonding": 3, "is_polar": false, "nearest_neighbours_Å": {"Be–O": 1.62, "V–O": 1.71, "Na–O": 2.37}, "neighbours": {"Na": "8 O (4 at 2.37 and 4 at 3.11 Å) and 4 Be at 3.08 Å [4 more O at 3.44 Å]", "Be": "4 O at 1.62 Å [BeO₄ tetrahedron]", "V": "4 O at 1.71 Å [VO₄ tetrahedron]", "O": "1 Be at 1.62 Å, 1 V at 1.71 Å and 2 Na at 2.37 and 3.11 Å"}, "shortest_distances_of_other_pairs_Å": {"Be–V": 3.08, "Na–V": 3.47}, "lowest_mixture_of_other_formulas": [{"formula": "NaVO3", "space_group": "C2/c", "share_of_atoms": 0.714, "formation_energy_eV_per_atom": -2.502, "structure_is_from": "the Materials Project"}, {"formula": "BeO", "space_group": "P6_3mc", "share_of_atoms": 0.286, "formation_energy_eV_per_atom": -2.978, "structure_is_from": "the Materials Project"}], "energy_above_that_mixture_meV_per_atom": 15}, "notes_on_the_results": {"notes": ["Through its 8 O, Na shares edges with 4 Be and 2 V, and corners with 8 Na and 4 V. Through its 4 O, Be shares edges with 4 Na, and corners with 4 V. Through its 4 O, V shares edges with 2 Na, and corners with 4 Na and 4 Be.", "No moments survive from a start with parallel spins.", "The band gap is indirect, from Γ to a point near k = (0, 0, 0.7). The least direct gap lies at a point near k = (0, 0, 0.33). Here k is in the reciprocal axes of the conventional cell."]}, "run_times": {"relaxation_and_ground_state": ["The learned potential PET-OMat, first guess at the structure, which DFT may not use (7 atoms): 9 s on 4 vCPUs (AMD EPYC).", "r²SCAN single point, 2 runs (7 atoms): 10 s (432 k-points) and 15 s (5×5×5 k-mesh, spin-polarised) on 4 vCPUs (Intel Xeon).", "r²SCAN relaxation (7 atoms, 5×5×5 k-mesh, 5 steps): 8 s on 4 vCPUs (Intel Xeon).", "r²SCAN single point with band energies, 2 runs (7 atoms, 5×5×5 k-mesh): 7 s (bands at 15 k-points) and 16 s (bands at 88 k-points) on 4 vCPUs (Intel Xeon).", "Together these used 4.3 vCPU-minutes."]}}